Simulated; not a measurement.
{"formula": "Ac4SeS5", "space_group": "Immm", "property": "refractive index and optical absorption", "method": {"name": "r²SCAN+rVV10 by independent particles, moved to HSE06's gap, without excitons, local fields, phonons or spin–orbit coupling", "program": "dft", "known_error": "In our tests on 54 crystals with direct gaps over 1.2 eV, it missed the refractive index measured below the gap by 3% on average, while Abbe numbers were about a quarter too high, and absorption near the edge was often only half the measured."}, "notes": ["The onsets share the error of HSE06's gap. In our tests on 150 semiconductors to which it gave 1 to 4 eV, HSE06 missed the measured gap by 0.3 eV on average, and was up to about 1 eV too narrow in ionic ones.", "Coordinates of k are in the reciprocal axes of the conventional cell.", "The remaining notes are on the crystal's structure and ground state.", "The gap in r²SCAN+rVV10 is typically 20 to 30% too narrow, by our tests."], "caution": "Some of these results are doubtful; see the notes after them.", "structure": {"cell": {"a": 4.497, "b": 8.27, "c": 17.1}, "sites": [["Ac", "4g", 0, 0.2378, 0], ["Ac", "4i", 0, 0, 0.2871], ["Se", "2c", 0.5, 0.5, 0], ["S", "2b", 0, 0.5, 0.5], ["S", "8l", 0, 0.2719, 0.1683]], "relaxed_in": "r²SCAN+rVV10", "starting_structure": "a calculated one from the Alexandria database"}, "values": {"refractive_index_at_long_wavelengths": 2.29, "electronic_permittivity": 5.25, "refractive_index_at_589_nm": 2.41, "refractive_index_at_589_nm_by_polarisation": {"along a": 2.42, "along b": 2.43, "along c": 2.38}, "birefringence_at_long_wavelengths": 0.032, "birefringence_at_589_nm": 0.048, "abbe_number": null, "onset_of_direct_absorption_at_1_per_μm_eV": 2.81, "onset_above_band_gap_eV": 0.91, "onset_of_direct_absorption_at_10_per_μm_eV": 4.23, "direct_absorption_at_589_nm_per_μm": 0.018, "efficiency_of_an_ideal_solar_cell_0.5_μm_thick_by_direct_absorption_percent": 5.3}, "ground_state": {"method": "r²SCAN+rVV10", "program": "dft", "energy_above_hull_meV_per_atom": 112, "magnetic_order": "none"}, "notes_on_the_results": {"notes": ["Every transition is moved up by 0.51 eV, which makes the least direct gap 1.92 eV, as in HSE06. That is also its band gap, to within 0.02 eV.", "The transition across r²SCAN+rVV10's least direct gap, at the zone-boundary point k = (0, 0, 1), is forbidden or nearly so: its Kane energy 2|p|²/m is under 0.01 eV. The first transition at that point whose mean Kane energy is 1 eV or more lies 1.10 eV higher.", "Direct absorption that is under 1 per μm, but can still matter in a thick piece, begins at the least direct gap of 1.92 eV.", "Some polarisation reaches 1 per μm at 2.74 eV, and at 3.98 eV all of them do, a spread of 1.25 eV. By axis, it is first reached at 3.00 eV along a, 2.74 eV along b and 3.98 eV along c.", "Up to 9 eV, the mean ε₂, smoothed by 0.1 eV, has peaks of 0.57 at 3.2 eV and 8.8 at 6.7 eV.", "Light of 589 nm lies above the direct gap, so the index there is the real part of a complex one, which we haven't tested and which can change fast with the wavelength. The mean index rises by 0.1018 from 656 to 486 nm, for an Abbe number of 13.9, which doesn't count, since the crystal absorbs at or near those wavelengths.", "Sunlight (AM1.5G) offers 17.0 mA/cm² above the band gap of 1.90 eV, of which a film 500 nm thick on a mirror, with no reflection at its front, absorbs 3.7. With only the radiative loss of a perfect absorber with that gap, a film's efficiency would be 5.3%."]}, "run_times": {"this_property": ["HSE06 single point with band energies (10 atoms, 48 k-points, bands at 4 k-points): 30 s on 32 vCPUs (Intel Xeon).", "r²SCAN+rVV10 single point with independent-particle optics, 2 runs (10 atoms, 60 k-points): 66 s (1 k-point for the optics, 65 empty bands) and 13 min (104 empty bands, k·p interpolation between the k-points) on 4 vCPUs (Intel Xeon).", "Together these used 72 vCPU-minutes."]}}